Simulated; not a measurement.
{"title": "Diffusion of K through CsCl-type RuSi, by Si vacancies", "series": ["Guests in CsCl-type RuSi, on the Si site", "K in silicides, on a non-metal's site"], "method": "Plane-wave PAW DFT in our DFT code, in a neutral periodic cell of the ideal crystal, of fixed size, at 0 K, with no zero-point energy or spin–orbit coupling. The learned potential PET-OMat-S 1.0 proposed starting structures, and gives none of the values. r²SCAN relaxed them with quicker settings: a 2×2×2 k-mesh, a smearing of 0.2 eV, coarser grids, larger cores for a host's late metals, and plane waves that fade out around 390 eV. r²SCAN's energies are single points at those structures, on a 6×6×6 mesh (interpolated from a coarser one) with that cutoff at 450 eV and a search for lower electronic and magnetic states, and are extrapolated from a smearing of 0.1 eV to none. PBEsol, RPBE and optB86b-vdW gave single points on the coarse mesh, with spin only where r²SCAN has moments and with those structures stretched to each one's own lattice, and take r²SCAN's correction for the mesh.", "search": "The potential found 10 forms and tried 39 paths between them. r²SCAN then made 10 relaxations, screened the saddles that could matter by single points, and made 2 climbing-image elastic bands, from bent starts. No saddle's vibrations were calculated. The search allows one vacancy, within 5.3 Å of the guest, and at most one host atom on a wrong site, so it leaves out clusters of vacancies. This is diffusion through the perfect lattice, while in a real film grain boundaries are often much faster.", "definitions": "The migration barrier is the highest saddle of the lowest path found on which the guest can travel without end, over the defect's lowest form. The pair has to travel as a whole, so the vacancy must also get round the guest, or leave it and come back. A binding energy is positive where the two attract. The activation energies are the highest saddle over the lone guest on its site, with and without the cost of making the vacancy, and hold at low temperature while few guests are paired. But where a vacancy costs less than the binding energy, most guests on these sites are paired in equilibrium, so the one with equilibrium vacancies counts from the pair, and equals the migration barrier. Clusters aren't allowed for. A guest that prefers another sort of site has to pay that difference too. A removed host atom goes to a reservoir at either of two limits. Each is where the host meets that pure element (hexagonal close-packed Ru; diamond-cubic Si) or, if that comes first, where the other element's vacancies cost nothing. Each method has its own limits, which are named as in r²SCAN. These are outer bounds, which ignore antisites, the host's other compounds and any that the guest would form. A relaxation volume is by how much the defect would swell a free crystal, and directions are on the conventional cell's three axes.", "known_errors": "Against measurements, the main method's activation energies with equilibrium vacancies, taken at a pure element's chemical potential or midway between the two and not at these records' narrower limits, were 51% off on average (2.25 eV, and at worst 101% too high, for Mo in MoSi₂) for 10 cases in TiC, ZrC, NbC, NiAl, MoSi₂, TiSi₂, CoSi₂ and TiN, and 9 were too high. That misses our mark for the values. The other functionals erred alike. The cell's size and the search's limits explain a part. The rest, which wasn't tested, is probably that real samples are off stoichiometry, and diffuse by clusters of defects or along boundaries. So diffusion in a real film may be many decades faster. The barrier wasn't checked apart from the other terms. In tests, a final mesh 1.6 times as dense moved 9 barriers by 0.01 eV on average (0.4% of their size, and 0.03 eV at most), and 21 vacancies' formation energies by 0.03 eV on average (1.4% of their size, and 0.13 eV at most). Cells of twice the size moved 14 barriers by 0.09 eV on average (3.0% of their size, and 0.39 eV at most), and 12 vacancies' formation energies by 0.07 eV on average (2.3% of their size, and 0.29 eV at most). VASP in our DFT code's place moved 7 barriers by 0.01 eV on average (0.3% of their size, and 0.02 eV at most), and 4 vacancies' formation energies by 0.01 eV on average (0.3% of their size, and 0.02 eV at most). The search can miss a lower path or form. Of 53 routes that a test searched again, twice as hard and with other potentials, 4 ended with a saddle or a resting form over 0.1 eV lower, and 2 with one that much higher, by up to 23% of the barrier. Binding energies are less sure in proportion. The denser mesh moved 7 of them by 0.03 eV on average (9% of their size, and 0.06 eV at most), and the larger cells moved 10 by 0.04 eV (10%, and 0.14 eV at most).", "doubts": ["Some of these results are doubtful; see the notes after them."], "host": {"name": "CsCl-type RuSi", "structure": "CsCl type", "space_group": "Pm-3m (221)", "r²SCAN lattice constants, Å": [2.914, 2.914, 2.914], "r²SCAN bulk modulus, GPa": 279, "supercell": "108 sites, at least 12.36 Å from their images", "formation energy, eV per atom": {"r²SCAN": -0.65, "PBEsol": -0.71, "RPBE": -0.6, "optB86b-vdW": -0.59}, "r²SCAN mean Bader charges, e": {"Ru": -0.78, "Si": 0.78}, "r²SCAN chemical potentials, in eV from the pure elements'": {"Si-rich": {"Ru": -1.3, "Si": 0.0}}}, "values": {"migration barrier, eV": {"r²SCAN": 1.61, "PBEsol": 1.72, "RPBE": 1.46, "optB86b-vdW": 1.5}, "vacancy's formation energy, eV": {"against pure Si": {"PBEsol": 0.92, "RPBE": 0.47, "optB86b-vdW": 0.6}, "Ru-rich (where Si vacancies cost nothing)": {"r²SCAN": 0.0, "PBEsol": 0.0, "RPBE": 0.0, "optB86b-vdW": 0.0}, "Si-rich": {"PBEsol": 0.92, "RPBE": 0.47, "optB86b-vdW": 0.6}}, "activation energy with equilibrium vacancies, eV": {"Ru-rich (where Si vacancies cost nothing)": {"r²SCAN": 2.06, "PBEsol": 2.17, "RPBE": 1.8, "optB86b-vdW": 1.85}, "Si-rich": {"r²SCAN": 2.33, "PBEsol": 3.09, "RPBE": 2.27, "optB86b-vdW": 2.45}}, "binding energy of the lowest pair, eV": {"r²SCAN": -0.45, "PBEsol": -0.45, "RPBE": -0.34, "optB86b-vdW": -0.35}, "activation energy at a fixed concentration of vacancies, eV": {"r²SCAN": 2.06, "PBEsol": 2.17, "RPBE": 1.8, "optB86b-vdW": 1.85}, "r²SCAN binding energy of a pair 5.05 Å apart, eV": -0.54, "the path's highest hop that moves the guest": {"in which": "the guest moves 2.5 Å", "its top over the lowest pair, eV": {"r²SCAN": 1.25, "PBEsol": 1.34, "RPBE": 1.19, "optB86b-vdW": 1.32}}, "directions": "That barrier is for travel in all three dimensions."}, "rates": {"about": "Each is log₁₀ of a rate in s⁻¹, as ν exp(−E/kT) with that functional's energy. ν is 6 THz, the frequency in a sine-shaped well of the limiting hop's r²SCAN height, length and mass. That leaves out the entropy and the number of equivalent hops, which can add two or more decades, and an error of 0.1 eV is 0.75 decades at 400 °C.", "one pair's passages over the highest saddle": {"100 °C": {"r²SCAN": -9.0, "PBEsol": -10.5, "RPBE": -6.9, "optB86b-vdW": -7.5}, "400 °C": {"r²SCAN": 0.7, "PBEsol": -0.1, "RPBE": 1.9, "optB86b-vdW": 1.6}, "800 °C": {"r²SCAN": 5.2, "PBEsol": 4.7, "RPBE": 5.9, "optB86b-vdW": 5.7}}}, "the lowest form, in r²SCAN": {"form": "The guest is on a site of Si, 0.01 Å from its centre. Empty site: Si (4.1 Å from the guest).", "guest's nearest atoms' distances, Å": {"Ru": [2.68, 2.68, 2.68, 2.68, 2.68, 2.68, 2.68, 2.68], "Si": [2.92, 2.92, 2.93, 2.93, 2.94, 2.94]}, "guest's Bader charge, e": 0.47, "guest's Bader volume, Å³": 10.9, "guest's moment, μB": 0.0, "relaxation volume, Å³": 4.0, "atoms around the guest (x y z from it, Å)": "Ru 1.53 -1.58 1.53; Ru 1.53 1.58 1.53; Ru -1.55 1.55 -1.55; Ru -1.55 -1.55 -1.55; Ru 1.55 -1.55 -1.55; Ru 1.55 1.54 -1.55; Ru -1.55 1.54 1.56; Ru -1.55 -1.54 1.56; Si 0.03 2.92 0.04; Si 0.03 -2.92 0.04; Si 0.01 0.00 -2.93; Si -2.93 0.00 0.01; Si 2.93 0.00 0.12; Si 0.11 0.00 2.94"}, "the highest saddle, in r²SCAN": {"on a hop in which": "an atom of Si moves 2.71 Å", "that atom's nearest atoms' distances, Å": {"Ru": [2.22, 2.22, 2.25, 2.26]}, "guest's nearest atoms' distances, Å": {"Ru": [2.65, 2.65, 2.68, 2.68, 2.74, 2.74, 2.74, 2.74], "Si": [2.93, 2.96, 2.97, 2.97, 3.03, 3.08]}, "guest's Bader charge, e": 0.49, "guest's Bader volume, Å³": 11.3, "guest's moment, μB": 0.0, "relaxation volume, Å³": 11.5, "atoms around the guest (x y z from it, Å)": "Ru 1.38 -1.61 -1.59; Ru 1.38 1.61 -1.59; Ru 1.32 -1.74 1.55; Ru 1.32 1.75 1.55; Ru -1.67 -1.53 -1.54; Ru -1.67 1.53 -1.54; Ru -1.66 -1.54 1.54; Ru -1.66 1.54 1.54; Si -0.11 0.00 -2.93; Si -0.07 0.00 2.96; Si -0.15 -2.96 -0.03; Si -0.15 2.96 -0.03; Si -3.03 0.00 0.01; Si 2.69 0.00 1.50"}, "path": {"about": "Energies here are r²SCAN's with the quicker settings, over form A, which is the lowest with the final ones. These hops can be repeated without end, and each round advances the guest by 2.06 Å along [1 0 -1] on average.", "forms": {"A": {"energy, eV": 0.0, "form": "The guest is on a site of Si, 0.01 Å from its centre. Empty site: Si (4.1 Å from the guest)."}, "B": {"energy, eV": 0.1, "form": "The guest is on a site of Si, 0.21 Å from its centre. Empty site: Si (2.7 Å from the guest)."}}, "hops": [{"from": "A", "to": "B", "in which": "an atom of Si moves 2.71 Å", "top, eV": 1.55}, {"from": "B", "to": "B", "in which": "the guest moves 2.5 Å", "top, eV": 1.12}, {"from": "B", "to": "A", "in which": "an atom of Si moves 2.71 Å", "top, eV": 1.55}]}, "notes_on_the_results": {"doubts": ["In r²SCAN the guest and a vacancy on the Si sites still repel by 0.54 eV when 5.05 Å apart. If that comes from the cell's size, that site's solution, binding and activation energies are off by up to as much."]}, "run_times": ["r²SCAN relaxation of the perfect supercell, in our DFT code (108 atoms): 90 s on 16 vCPUs (Intel Xeon).", "r²SCAN single points at the full cutoff, on the fine mesh with a search for lower electronic states, and on the coarse mesh, in our DFT code, 7 runs (107 to 108 atoms): 39 to 43 s each on one H100.", "single points in PBEsol, RPBE, optB86b-vdW, in our DFT code, 4 runs (107 to 108 atoms): 11 to 20 s each on one H100.", "relaxations of a reference crystal or molecule in each functional, in our DFT code, 8 runs (2 to 8 atoms): 6 to 15 s each on 8 vCPUs (AMD EPYC).", "a search for forms and paths with the learned potential PET-OMat-S 1.0, which only proposes structures (107 atoms): 247 s on 8 vCPUs (Intel Xeon).", "a stretch of the search for the lowest path, which is many r²SCAN relaxations and elastic bands, in our DFT code (107 atoms): 47 s on one H100.", "a search for single sites' forms with the learned potential PET-OMat-S 1.0, which only proposes structures, 2 runs (107 to 108 atoms): 47 to 144 s each on 4 vCPUs (AMD EPYC, Intel Xeon).", "r²SCAN relaxations of one site, in our DFT code, 2 runs (107 to 108 atoms): 59 to 81 s each on 8 vCPUs (AMD EPYC, AMD EPYC 9755)."]}